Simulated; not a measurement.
{"material": "amorphous Ge₂₉As₁₄Sb₆Te₅₁", "family": "selector and phase-change alloys", "design": {"base": "Te", "second": "Sb", "second_percent": 6, "third": "Ge", "third_percent": 29, "fourth": "As", "fourth_percent": 14}, "nominal_atomic_percent": {"As": 14.0, "Ge": 29.0, "Sb": 6.0, "Te": 51.0}, "method": "One cell of this glass, which learned potentials quenched from the melt and DFT then relaxed. One cell's values scatter about the glass's. The melts were cooled under a load, which was chosen to bring six trial glasses near their measured densities. So fast a quench leaves more disorder than a real glass has, and the composition may really crystallise or unmix. VASP then calculated the cells in r²SCAN+rVV10 at one k-point, without spin. A cell counts as relaxed if no force is over 0.15 eV/Å. A learned potential proposes how the ions follow a strain or a field, and directions in which it slides are pinned. That can leave one cell's modulus a fifth too high. The moduli are Voigt's averages, an upper bound. Neighbours are counted within 0.4 Å of the sum of their covalent radii but not across four-membered rings, and their means are over the atoms. The mean bond length averages each kind of bond's median. The formation energy is from the elements' crystals and molecules, whose runs had their own cutoff and k-meshes, with no correction. The electrons' responses are plain r²SCAN's. The spectrum is of independent electrons on a finer mesh, with the empty bands raised by HSE06's shift. Tauc's line is fitted where α is 100,000 to 400,000 per cm. The index is at 1550 nm, from that spectrum alone. The index leaves out the defects' absorption, below the Tauc gap or under 0.25 eV in r²SCAN. A nearly gapless cell's index can be a fifth from the others'.", "check_against_measurements": {"summary": "Against measurements on chalcogenide films and glasses, this method's mean error, and its root-mean-square error in a change, were: density 3% low and 4% (32 cases, and 1 with no value); Young's modulus 14% low and 20% (32 cases); index 7% high and 11% (18 cases); dielectric constant κ 4% high and 24% (8 cases, and 2 with no value); Tauc gap 22% low and 29% (27 cases). Over amorphous materials of all sorts, they were 1% high and 2% for 50 bond lengths, and 1% high and 13% for 53 coordination numbers. Between like materials the Tauc gap did no better than predicting no change. There were too few cases to judge dielectric constant κ. No formation energy or thermal conductivity was compared.", "properties": {"density": {"bar": "met", "least_change_taken_as_resolved": "10%"}, "Young's modulus": {"bar": "missed, with an error in a change of 20%, against a bar of 13% and 44% for predicting no change", "least_change_taken_as_resolved": "22%"}, "refractive index": {"bar": "missed, with an error in a change of 11%, against a bar of 3.5% and 22% for predicting no change", "least_change_taken_as_resolved": "13%"}, "mean bond length": {"bar": "missed, with an error in a change of 2.7% among films, against a bar of 2% and 22% for predicting no change", "least_change_taken_as_resolved": "4%"}, "mean coordination number": {"bar": "missed, with an error in a change of 13% (15% among films), against a bar of 10% and 69% for predicting no change", "least_change_taken_as_resolved": "17%"}}, "failed": {"Tauc gap, between like materials": "an error in a change of 29%, against a bar of 9% and 24% for predicting no change"}}, "atoms_in_the_cell": {"As": 14, "Ge": 29, "Sb": 6, "Te": 51}, "density_g_per_cm3": 5.47, "youngs_modulus_gpa": 26.526, "mean_coordination": 2.84, "mean_bond_length_angstrom": 2.674, "formation_energy_ev_per_atom": 0.055, "bulk_modulus_gpa": 20.305, "shear_modulus_gpa": 10.343, "failures": [], "structure_from_the_learned_potential": {"cubic_cell_side_angstrom": 14.577, "positions_angstrom": {"As": [[5.728, 0.872, 9.536], [0.33, 5.03, 1.121], [6.67, 1.054, 1.755], [5.24, 6.466, 10.491], [11.745, 10.986, 13.621], [9.84, 12.41, 12.838], [8.94, 5.837, 8.34], [0.221, 7.774, 6.573], [6.161, 3.561, 3.488], [6.321, 13.163, 8.737], [11.878, 0.928, 3.327], [12.779, 12.966, 0.204], [11.101, 7.503, 11.935], [13.949, 9.264, 4.779]], "Ge": [[2.798, 1.269, 8.051], [10.99, 14.173, 1.466], [2.296, 1.695, 3.816], [5.508, 5.273, 12.63], [1.636, 9.776, 7.034], [5.678, 5.885, 4.048], [14.007, 3.782, 3.032], [9.647, 8.187, 13.812], [9.277, 8.13, 6.366], [7.562, 1.908, 8.286], [1.626, 6.547, 4.907], [3.265, 2.86, 11.574], [13.957, 3.019, 10.115], [0.579, 9.7, 11.695], [3.196, 7.287, 11.612], [3.949, 12.54, 8.54], [6.516, 6.786, 14.363], [6.809, 0.691, 11.894], [4.403, 1.083, 0.877], [2.643, 11.178, 11.811], [9.29, 11.399, 10.646], [12.741, 8.127, 2.155], [8.341, 3.571, 4.978], [10.846, 0.747, 7.22], [10.994, 9.506, 10.47], [10.659, 4.06, 8.383], [7.166, 8.181, 10.571], [8.274, 11.791, 6.441], [11.679, 4.634, 2.909]], "Sb": [[7.165, 13.298, 0.508], [12.296, 10.711, 6.489], [1.168, 10.416, 0.925], [5.7, 14.358, 3.913], [7.378, 9.209, 2.837], [0.628, 13.249, 5.472]], "Te": [[14.208, 1.348, 2.14], [9.871, 10.214, 4.728], [0.979, 7.532, 10.236], [5.496, 11.292, 1.647], [11.456, 3.213, 6.113], [14.288, 8.564, 13.915], [11.387, 14.45, 12.286], [13.678, 2.924, 12.666], [8.925, 5.93, 0.33], [8.965, 6.054, 11.059], [3.06, 3.223, 1.686], [11.932, 8.413, 8.281], [10.48, 9.695, 1.187], [1.827, 10.426, 4.496], [6.631, 11.671, 10.875], [3.678, 9.182, 13.351], [12.297, 5.741, 0.586], [9.695, 2.069, 9.8], [13.253, 0.634, 9.153], [7.202, 9.11, 13.194], [6.82, 4.383, 7.85], [1.413, 1.415, 12.845], [12.694, 5.195, 9.484], [2.927, 5.139, 13.184], [3.52, 13.334, 6.126], [13.621, 11.663, 2.365], [9.564, 3.146, 2.537], [0.772, 4.124, 5.244], [8.216, 0.831, 5.953], [12.04, 13.603, 5.191], [1.302, 7.142, 2.353], [11.731, 6.779, 4.373], [5.038, 7.431, 1.923], [4.031, 6.66, 5.926], [1.835, 3.621, 9.402], [10.166, 12.527, 8.492], [9.014, 13.01, 2.658], [2.399, 14.004, 10.023], [0.281, 1.17, 6.926], [6.989, 3.193, 12.969], [1.339, 12.531, 13.744], [0.119, 11.812, 7.906], [5.832, 10.413, 4.864], [3.168, 13.924, 2.474], [3.66, 9.939, 8.687], [8.173, 6.618, 4.327], [4.74, 2.205, 5.198], [7.037, 9.417, 7.284], [13.043, 11.164, 10.943], [10.177, 1.397, 14.315], [4.459, 14.495, 13.09]]}}, "structure_relaxed_by_dft": {"cubic_cell_side_angstrom": 14.667, "positions_angstrom": {"As": [[5.857, 0.813, 9.514], [0.783, 5.051, 1.502], [6.758, 1.152, 1.616], [5.273, 6.439, 10.591], [11.891, 11.033, 13.772], [9.894, 12.322, 13.003], [9.132, 5.932, 8.309], [0.266, 7.876, 6.846], [6.153, 3.596, 3.506], [6.46, 13.223, 8.687], [11.854, 0.983, 3.395], [12.835, 13.065, 0.27], [11.134, 7.482, 11.946], [13.985, 9.199, 4.973]], "Ge": [[2.869, 1.282, 8.085], [11.005, 14.238, 1.535], [2.176, 1.799, 4.012], [5.555, 5.289, 12.735], [1.631, 9.914, 7.241], [5.565, 5.923, 4.025], [14.009, 3.976, 3.191], [9.69, 8.15, 13.86], [9.355, 8.016, 6.217], [7.714, 1.967, 8.364], [1.664, 6.614, 5.184], [3.325, 2.497, 12.085], [14.201, 3.061, 10.282], [0.527, 9.63, 11.76], [3.267, 7.302, 11.78], [4.061, 12.584, 8.485], [6.571, 6.75, 14.514], [6.921, 0.466, 11.813], [5.039, 1.996, 14.62], [2.494, 11.263, 11.716], [9.38, 11.46, 10.701], [12.743, 8.036, 1.93], [8.367, 3.625, 4.963], [10.888, 0.718, 7.185], [10.989, 9.502, 10.5], [10.857, 4.091, 8.365], [7.15, 8.185, 10.617], [8.37, 11.773, 6.388], [11.673, 4.737, 2.83]], "Sb": [[7.21, 13.436, 0.484], [12.349, 10.785, 6.589], [1.247, 10.545, 0.903], [5.474, 14.487, 3.541], [7.254, 9.331, 2.692], [0.694, 13.348, 5.53]], "Te": [[14.182, 1.517, 2.267], [9.994, 10.193, 4.7], [1.062, 7.419, 10.364], [5.364, 11.563, 1.69], [11.561, 3.153, 6.083], [14.516, 8.532, 14.077], [11.239, 14.447, 12.354], [13.906, 3.193, 12.834], [9.033, 5.932, 0.371], [9.019, 6.098, 11.057], [2.856, 3.567, 2.052], [11.82, 8.462, 8.26], [10.552, 9.701, 1.119], [1.692, 10.502, 4.664], [6.732, 11.774, 10.885], [3.77, 9.4, 13.28], [12.229, 5.755, 0.454], [9.838, 2.219, 9.873], [13.457, 0.722, 9.343], [7.228, 9.038, 13.288], [6.978, 4.503, 7.962], [1.212, 1.341, 13.252], [12.923, 5.206, 9.47], [3.02, 5.144, 13.383], [3.591, 13.251, 6.027], [13.715, 11.691, 2.348], [9.571, 3.145, 2.519], [0.491, 4.333, 5.52], [8.271, 0.857, 6.039], [12.086, 13.705, 5.205], [1.352, 7.339, 2.694], [11.671, 6.89, 4.283], [4.937, 7.545, 1.832], [4.113, 6.657, 6.081], [2.094, 3.433, 9.68], [10.172, 12.618, 8.541], [9.042, 12.963, 2.656], [2.513, 14.016, 9.989], [0.314, 1.18, 7.046], [7.028, 3.089, 12.952], [1.174, 12.576, 13.672], [0.058, 11.944, 8.027], [5.884, 10.425, 4.888], [2.884, 14.282, 2.472], [3.765, 9.98, 8.764], [8.044, 6.683, 4.153], [4.744, 2.192, 5.192], [7.156, 9.397, 7.253], [13.094, 11.08, 10.975], [10.154, 1.311, 14.413], [4.683, 14.413, 13.106]]}}, "run_times": ["melt and quench on a learned NEP in LAMMPS, and an anneal on PET-MAD-S 1.6, 6 runs (100 atoms): 1,008 to 1,131 s each on 4 vCPUs (AMD EPYC).", "r²SCAN+rVV10 relaxation in VASP, 6 runs (100 atoms): 521 to 1,408 s each on 16 vCPUs (AMD EPYC, Intel Xeon).", "r²SCAN response to a field in VASP, with no result, 3 runs: 129 to 7,365 s each on 16 vCPUs (AMD EPYC, Intel Xeon).", "r²SCAN+rVV10 elastic constants in VASP, 6 runs (100 atoms): 870 to 2,460 s each on 16 vCPUs (AMD EPYC, Intel Xeon).", "HSE06 levels in VASP, 4 runs (100 atoms): 146 to 341 s each on 16 vCPUs (AMD EPYC, Intel Xeon).", "r²SCAN optical spectrum in VASP, 4 runs (100 atoms): 523 to 706 s each on 16 vCPUs (AMD EPYC, Intel Xeon).", "r²SCAN response to a field in VASP (100 atoms): 1,936 s on 16 vCPUs (Intel Xeon).", "r²SCAN+rVV10 force constants in VASP (100 atoms): 522 s on 16 vCPUs (Intel Xeon)."]}